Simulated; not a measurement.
{"formula": "GeI2", "space_group": "R-3m", "property": "electronic permittivity and Born charges", "method": {"name": "HSE06 perturbation theory, with the ions held, on the structure from r²SCAN+rVV10", "program": "dft", "known_error": "In our tests of HSE06 on 19 crystals without moments, the electronic permittivity was typically 2% from the measured one, and at worst 35% too low."}, "notes": ["The indices and the reflectance, at normal incidence, hold well below the gap and above the vibrations, and the polarisability is by Clausius and Mossotti's relation. A single permittivity is a mean over directions, and the single index and the reflectance follow from the mean electronic permittivity. The principal indices are listed lowest first, and the birefringence is their spread.", "Tensors have x along a and y in the plane of a and b, and a Born tensor is that of the atom at its site's listed position, with a row for each direction of the field.", "The structure's stability wasn't tested in HSE06.", "The values leave out spin–orbit coupling.", "The remaining notes are on the crystal's structure and ground state.", "The gap of a halide in r²SCAN+rVV10 is typically 25 to 35% too narrow, by our tests.", "With spin–orbit coupling a gap in r²SCAN+rVV10 is usually too narrow, so it needn't be nearer the real one than the gap without."], "caution": "Some of these results are doubtful; see the notes after them.", "structure": {"cell": {"a": 4.22, "c": 20.839}, "sites": [["Ge", "3a", 0, 0, 0], ["I", "6c", 0, 0, 0.2494]], "relaxed_in": "r²SCAN+rVV10", "starting_structure": "a calculated one from the Materials Project"}, "values": {"electronic_permittivity": 6.78, "refractive_index": 2.6, "principal_refractive_indices": [2.223, 2.775, 2.775], "birefringence": 0.552, "reflectance_below_the_gap": 0.198, "electronic_polarisability_Å3_per_formula_unit": 16.8, "electronic_permittivity_tensor": [[7.7, 0, 0], [0, 7.7, 0], [0, 0, 4.94]], "born_charges_e": [{"site": "Ge", "mean": 3.68, "tensor": [[4.67, 0, 0], [0, 4.67, 0], [0, 0, 1.7]]}, {"site": "I", "mean": -1.84, "tensor": [[-2.34, 0, 0], [0, -2.34, 0], [0, 0, -0.85]]}]}, "ground_state": {"method": "r²SCAN+rVV10", "program": "dft", "energy_above_hull_meV_per_atom": 0, "magnetic_order": "none"}, "notes_on_the_results": {"notes": ["Those differ slightly, which adds to the error of any difference between the runs, and can by itself fail a check.", "The field's k-mesh was a little too coarse. So HSE06's response is corrected by two thirds of the change that r²SCAN shows from that mesh to a converged one, since HSE06's electronic permittivity changed by about that share in our tests. Uncorrected, the mean electronic permittivity is 6.56.", "The remaining notes are on the crystal's structure and ground state.", "The crystal's relaxation began in space group P-3m1 with 9 atoms in the primitive cell, and ended within 0.03 Å of the higher symmetry of space group R-3m."]}, "run_times": {"this_property": ["HSE06 single point (3 atoms, 49 k-points): 8 s on 16 vCPUs (Intel Xeon).", "HSE06 DFPT permittivity and Born charges with their ground state (3 atoms, 49 k-points): 95 s on 16 vCPUs (Intel Xeon).", "r²SCAN DFPT permittivity and Born charges with their ground state (3 atoms, 49 k-points): 29 s on 4 vCPUs (Intel Xeon).", "r²SCAN DFPT permittivity and Born charges with their ground state (3 atoms, 196 k-points, further k-points of its own for the field's response): 45 s on 4 vCPUs (Intel Xeon).", "Together these used 32 vCPU-minutes."]}}